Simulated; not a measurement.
{"series": "on hydroxylated α-Al₂O₃(0001), with 15.3 bridging OH per nm²: MF₆ binds at O–H and loses F as HF", "what_changes": "the central atom M", "about": "These values are gathered from the members' own records, and the series may have further members that aren't given here. A pair of members is compared in the methods that have both. The methods disagree on it if two put it in opposite orders, each by more than any stated margin, and it's otherwise too close to tell if one is within that margin. Signs are counted likewise. A percentage is null where the mean size is within the margin. Agreement between methods doesn't show that they're right.", "quantities": [{"quantity": "the barrier from the lowest earlier minimum on the surface to the saddle, in eV", "methods_and_checks": ["Plane-wave PAW DFT on slabs in the DFT code, with no zero-point terms. A learned potential proposed the structures, r²SCAN+rVV10 converged them, and any other method is a single point on those. This sort of step missed our check against measurements. Against 4 measured apparent activation energies, of silanes with silica's OH and of water with Al–CH₃, with zero-point terms added, r²SCAN+rVV10 was off by 0.27 eV on average (31% of their mean size), and too low in 2. On the same structures the error was 0.26 eV (30%) in HSE06-D3(BJ), 0.28 eV (33%) in rev-vdW-DF2, 0.48 eV (56%) in RPBE. Of 5 differences over 0.3 eV between those cases, r²SCAN+rVV10 had the right sign in 3, and was off by 0.45 eV (55%) on average. One reference was measured in supercritical CO₂, and one is our slope through two measured rates. No barrier of a metal precursor, or on a nitride, was checked. As a rough test of energies, one molecule's ligand exchanges in r²SCAN+rVV10 released this share of a whole cycle's measured heat, which includes the film's condensation: 72% for Al₂O₃. RPBE has no dispersion term, so can put a state that dispersion binds, as it does a large adsorbed molecule, far too high. The methods' agreement is therefore also counted without it."], "members": [{"member": "Mo", "note": "Its own record lists a doubt. Its barrier is out of a deeper well, in which a bond has already changed.", "r²SCAN+rVV10": 0.34, "HSE06-D3(BJ)": 0.19, "rev-vdW-DF2": 0.29, "RPBE": 0.18, "ωB97M-V": 0.27}, {"member": "W", "note": "Its own record lists a doubt. Its barrier is out of a deeper well, in which a bond has already changed.", "r²SCAN+rVV10": 0.5, "HSE06-D3(BJ)": 0.35, "rev-vdW-DF2": 0.43, "RPBE": 0.2, "ωB97M-V": 0.47}], "agreement": {"margin": 0.03, "all methods but RPBE": {"on_each_member's_sign": {"agree": 2, "disagree": 0}, "on_each_pair's_order": {"agree": 1, "disagree": 0}}, "all methods": {"on_each_member's_sign": {"agree": 2, "disagree": 0}, "on_each_pair's_order": {"agree": 0, "disagree": 0, "too_close_to_tell": 1}}, "HSE06-D3(BJ) against r²SCAN+rVV10": {"on_each_member's_sign": {"agree": 2, "disagree": 0}, "on_each_pair's_order": {"agree": 1, "disagree": 0}, "mean_difference": -0.15, "mean_absolute_difference_as_percent_of_the_mean_size": 35.7, "mean_absolute_difference_in_changes_between_members_as_percent_of_their_mean_size": 0.0}, "rev-vdW-DF2 against r²SCAN+rVV10": {"on_each_member's_sign": {"agree": 2, "disagree": 0}, "on_each_pair's_order": {"agree": 1, "disagree": 0}, "mean_difference": -0.06, "mean_absolute_difference_as_percent_of_the_mean_size": 14.3, "mean_absolute_difference_in_changes_between_members_as_percent_of_their_mean_size": 12.5}, "ωB97M-V against r²SCAN+rVV10": {"on_each_member's_sign": {"agree": 2, "disagree": 0}, "on_each_pair's_order": {"agree": 1, "disagree": 0}, "mean_difference": -0.05, "mean_absolute_difference_as_percent_of_the_mean_size": 11.9, "mean_absolute_difference_in_changes_between_members_as_percent_of_their_mean_size": 25.0}, "RPBE against r²SCAN+rVV10": {"on_each_member's_sign": {"agree": 2, "disagree": 0}, "on_each_pair's_order": {"agree": 0, "disagree": 0, "too_close_to_tell": 1}, "mean_difference": -0.23, "mean_absolute_difference_as_percent_of_the_mean_size": 54.8, "mean_absolute_difference_in_changes_between_members_as_percent_of_their_mean_size": 87.5}}}, {"quantity": "the largest rise on the whole way from the reactants to the products, any desorption included, in eV", "methods_and_checks": ["Plane-wave PAW DFT on slabs in the DFT code, with no zero-point terms. A learned potential proposed the structures, r²SCAN+rVV10 converged them, and any other method is a single point on those. This sort of step missed our check against measurements. Against 4 measured apparent activation energies, of silanes with silica's OH and of water with Al–CH₃, with zero-point terms added, r²SCAN+rVV10 was off by 0.27 eV on average (31% of their mean size), and too low in 2. On the same structures the error was 0.26 eV (30%) in HSE06-D3(BJ), 0.28 eV (33%) in rev-vdW-DF2, 0.48 eV (56%) in RPBE. Of 5 differences over 0.3 eV between those cases, r²SCAN+rVV10 had the right sign in 3, and was off by 0.45 eV (55%) on average. One reference was measured in supercritical CO₂, and one is our slope through two measured rates. No barrier of a metal precursor, or on a nitride, was checked. As a rough test of energies, one molecule's ligand exchanges in r²SCAN+rVV10 released this share of a whole cycle's measured heat, which includes the film's condensation: 72% for Al₂O₃. RPBE has no dispersion term, so can put a state that dispersion binds, as it does a large adsorbed molecule, far too high. The methods' agreement is therefore also counted without it."], "members": [{"member": "Mo", "note": "Its own record lists a doubt. Its barrier is out of a deeper well, in which a bond has already changed.", "r²SCAN+rVV10": 0.75, "HSE06-D3(BJ)": 0.64, "rev-vdW-DF2": 0.65, "RPBE": 0.83, "ωB97M-V": 0.61}, {"member": "W", "note": "Its own record lists a doubt. Its barrier is out of a deeper well, in which a bond has already changed.", "r²SCAN+rVV10": 0.93, "HSE06-D3(BJ)": 0.68, "rev-vdW-DF2": 0.74, "RPBE": 0.83, "ωB97M-V": 0.79}], "agreement": {"margin": 0.03, "all methods but RPBE": {"on_each_member's_sign": {"agree": 2, "disagree": 0}, "on_each_pair's_order": {"agree": 1, "disagree": 0}}, "all methods": {"on_each_member's_sign": {"agree": 2, "disagree": 0}, "on_each_pair's_order": {"agree": 0, "disagree": 0, "too_close_to_tell": 1}}, "HSE06-D3(BJ) against r²SCAN+rVV10": {"on_each_member's_sign": {"agree": 2, "disagree": 0}, "on_each_pair's_order": {"agree": 1, "disagree": 0}, "mean_difference": -0.18, "mean_absolute_difference_as_percent_of_the_mean_size": 21.4, "mean_absolute_difference_in_changes_between_members_as_percent_of_their_mean_size": 77.8}, "rev-vdW-DF2 against r²SCAN+rVV10": {"on_each_member's_sign": {"agree": 2, "disagree": 0}, "on_each_pair's_order": {"agree": 1, "disagree": 0}, "mean_difference": -0.145, "mean_absolute_difference_as_percent_of_the_mean_size": 17.3, "mean_absolute_difference_in_changes_between_members_as_percent_of_their_mean_size": 50.0}, "ωB97M-V against r²SCAN+rVV10": {"on_each_member's_sign": {"agree": 2, "disagree": 0}, "on_each_pair's_order": {"agree": 1, "disagree": 0}, "mean_difference": -0.14, "mean_absolute_difference_as_percent_of_the_mean_size": 16.7, "mean_absolute_difference_in_changes_between_members_as_percent_of_their_mean_size": 0.0}, "RPBE against r²SCAN+rVV10": {"on_each_member's_sign": {"agree": 2, "disagree": 0}, "on_each_pair's_order": {"agree": 0, "disagree": 0, "too_close_to_tell": 1}, "mean_difference": -0.01, "mean_absolute_difference_as_percent_of_the_mean_size": 10.7, "mean_absolute_difference_in_changes_between_members_as_percent_of_their_mean_size": 100.0}}}, {"quantity": "the saddle's energy from the gas, in eV", "methods_and_checks": ["Plane-wave PAW DFT on slabs in the DFT code, with no zero-point terms. A learned potential proposed the structures, r²SCAN+rVV10 converged them, and any other method is a single point on those. This sort of step missed our check against measurements. Against 4 measured apparent activation energies, of silanes with silica's OH and of water with Al–CH₃, with zero-point terms added, r²SCAN+rVV10 was off by 0.27 eV on average (31% of their mean size), and too low in 2. On the same structures the error was 0.26 eV (30%) in HSE06-D3(BJ), 0.28 eV (33%) in rev-vdW-DF2, 0.48 eV (56%) in RPBE. Of 5 differences over 0.3 eV between those cases, r²SCAN+rVV10 had the right sign in 3, and was off by 0.45 eV (55%) on average. One reference was measured in supercritical CO₂, and one is our slope through two measured rates. No barrier of a metal precursor, or on a nitride, was checked. As a rough test of energies, one molecule's ligand exchanges in r²SCAN+rVV10 released this share of a whole cycle's measured heat, which includes the film's condensation: 72% for Al₂O₃. RPBE has no dispersion term, so can put a state that dispersion binds, as it does a large adsorbed molecule, far too high. The methods' agreement is therefore also counted without it."], "members": [{"member": "Mo", "note": "Its own record lists a doubt. Its barrier is out of a deeper well, in which a bond has already changed.", "r²SCAN+rVV10": -0.7, "HSE06-D3(BJ)": -0.53, "rev-vdW-DF2": -0.5, "RPBE": 0.83, "ωB97M-V": -0.48}, {"member": "W", "note": "Its own record lists a doubt. Its barrier is out of a deeper well, in which a bond has already changed.", "r²SCAN+rVV10": -0.71, "HSE06-D3(BJ)": -0.62, "rev-vdW-DF2": -0.5, "RPBE": 0.83, "ωB97M-V": -0.57}], "agreement": {"margin": 0.03, "all methods but RPBE": {"on_each_member's_sign": {"agree": 2, "disagree": 0}, "on_each_pair's_order": {"agree": 0, "disagree": 0, "too_close_to_tell": 1}}, "all methods": {"on_each_member's_sign": {"agree": 0, "disagree": 2}, "on_each_pair's_order": {"agree": 0, "disagree": 0, "too_close_to_tell": 1}}, "HSE06-D3(BJ) against r²SCAN+rVV10": {"on_each_member's_sign": {"agree": 2, "disagree": 0}, "on_each_pair's_order": {"agree": 0, "disagree": 0, "too_close_to_tell": 1}, "mean_difference": 0.13, "mean_absolute_difference_as_percent_of_the_mean_size": 18.4, "mean_absolute_difference_in_changes_between_members_as_percent_of_their_mean_size": null}, "rev-vdW-DF2 against r²SCAN+rVV10": {"on_each_member's_sign": {"agree": 2, "disagree": 0}, "on_each_pair's_order": {"agree": 0, "disagree": 0, "too_close_to_tell": 1}, "mean_difference": 0.205, "mean_absolute_difference_as_percent_of_the_mean_size": 29.1, "mean_absolute_difference_in_changes_between_members_as_percent_of_their_mean_size": null}, "ωB97M-V against r²SCAN+rVV10": {"on_each_member's_sign": {"agree": 2, "disagree": 0}, "on_each_pair's_order": {"agree": 0, "disagree": 0, "too_close_to_tell": 1}, "mean_difference": 0.18, "mean_absolute_difference_as_percent_of_the_mean_size": 25.5, "mean_absolute_difference_in_changes_between_members_as_percent_of_their_mean_size": null}, "RPBE against r²SCAN+rVV10": {"on_each_member's_sign": {"agree": 0, "disagree": 2}, "on_each_pair's_order": {"agree": 0, "disagree": 0, "too_close_to_tell": 1}, "mean_difference": 1.53, "mean_absolute_difference_as_percent_of_the_mean_size": 217.7, "mean_absolute_difference_in_changes_between_members_as_percent_of_their_mean_size": null}}}, {"quantity": "the adsorption energy, in eV", "methods_and_checks": ["Plane-wave PAW DFT on slabs in the DFT code, with no zero-point terms. A learned potential proposed the structures, r²SCAN+rVV10 converged them, and any other method is a single point on those. This sort of step missed our check against measurements. Against 4 measured apparent activation energies, of silanes with silica's OH and of water with Al–CH₃, with zero-point terms added, r²SCAN+rVV10 was off by 0.27 eV on average (31% of their mean size), and too low in 2. On the same structures the error was 0.26 eV (30%) in HSE06-D3(BJ), 0.28 eV (33%) in rev-vdW-DF2, 0.48 eV (56%) in RPBE. Of 5 differences over 0.3 eV between those cases, r²SCAN+rVV10 had the right sign in 3, and was off by 0.45 eV (55%) on average. One reference was measured in supercritical CO₂, and one is our slope through two measured rates. No barrier of a metal precursor, or on a nitride, was checked. As a rough test of energies, one molecule's ligand exchanges in r²SCAN+rVV10 released this share of a whole cycle's measured heat, which includes the film's condensation: 72% for Al₂O₃. RPBE has no dispersion term, so can put a state that dispersion binds, as it does a large adsorbed molecule, far too high. The methods' agreement is therefore also counted without it."], "members": [{"member": "Mo", "note": "Its own record lists a doubt. In its adsorbed state a bond of the surface's own has already changed. Its barrier is out of a deeper well, in which a bond has already changed.", "r²SCAN+rVV10": -0.86, "HSE06-D3(BJ)": -0.72, "rev-vdW-DF2": -0.63, "RPBE": 0.65, "ωB97M-V": -0.67}, {"member": "W", "note": "Its own record lists a doubt. In its adsorbed state a bond of the surface's own has already changed. Its barrier is out of a deeper well, in which a bond has already changed.", "r²SCAN+rVV10": -0.89, "HSE06-D3(BJ)": -0.83, "rev-vdW-DF2": -0.64, "RPBE": 0.63, "ωB97M-V": -0.79}], "agreement": {"margin": 0.03, "all methods but RPBE": {"on_each_member's_sign": {"agree": 2, "disagree": 0}, "on_each_pair's_order": {"agree": 0, "disagree": 0, "too_close_to_tell": 1}}, "all methods": {"on_each_member's_sign": {"agree": 0, "disagree": 2}, "on_each_pair's_order": {"agree": 0, "disagree": 0, "too_close_to_tell": 1}}, "HSE06-D3(BJ) against r²SCAN+rVV10": {"on_each_member's_sign": {"agree": 2, "disagree": 0}, "on_each_pair's_order": {"agree": 0, "disagree": 0, "too_close_to_tell": 1}, "mean_difference": 0.1, "mean_absolute_difference_as_percent_of_the_mean_size": 11.4, "mean_absolute_difference_in_changes_between_members_as_percent_of_their_mean_size": 266.7}, "rev-vdW-DF2 against r²SCAN+rVV10": {"on_each_member's_sign": {"agree": 2, "disagree": 0}, "on_each_pair's_order": {"agree": 0, "disagree": 0, "too_close_to_tell": 1}, "mean_difference": 0.24, "mean_absolute_difference_as_percent_of_the_mean_size": 27.4, "mean_absolute_difference_in_changes_between_members_as_percent_of_their_mean_size": 66.7}, "ωB97M-V against r²SCAN+rVV10": {"on_each_member's_sign": {"agree": 2, "disagree": 0}, "on_each_pair's_order": {"agree": 0, "disagree": 0, "too_close_to_tell": 1}, "mean_difference": 0.145, "mean_absolute_difference_as_percent_of_the_mean_size": 16.6, "mean_absolute_difference_in_changes_between_members_as_percent_of_their_mean_size": 300.0}, "RPBE against r²SCAN+rVV10": {"on_each_member's_sign": {"agree": 0, "disagree": 2}, "on_each_pair's_order": {"agree": 0, "disagree": 0, "too_close_to_tell": 1}, "mean_difference": 1.52, "mean_absolute_difference_as_percent_of_the_mean_size": 173.1, "mean_absolute_difference_in_changes_between_members_as_percent_of_their_mean_size": 33.3}}}, {"quantity": "the reaction energy, in eV", "methods_and_checks": ["Plane-wave PAW DFT on slabs in the DFT code, with no zero-point terms. A learned potential proposed the structures, r²SCAN+rVV10 converged them, and any other method is a single point on those. This sort of step missed our check against measurements. Against 4 measured apparent activation energies, of silanes with silica's OH and of water with Al–CH₃, with zero-point terms added, r²SCAN+rVV10 was off by 0.27 eV on average (31% of their mean size), and too low in 2. On the same structures the error was 0.26 eV (30%) in HSE06-D3(BJ), 0.28 eV (33%) in rev-vdW-DF2, 0.48 eV (56%) in RPBE. Of 5 differences over 0.3 eV between those cases, r²SCAN+rVV10 had the right sign in 3, and was off by 0.45 eV (55%) on average. One reference was measured in supercritical CO₂, and one is our slope through two measured rates. No barrier of a metal precursor, or on a nitride, was checked. As a rough test of energies, one molecule's ligand exchanges in r²SCAN+rVV10 released this share of a whole cycle's measured heat, which includes the film's condensation: 72% for Al₂O₃. RPBE has no dispersion term, so can put a state that dispersion binds, as it does a large adsorbed molecule, far too high. The methods' agreement is therefore also counted without it."], "members": [{"member": "Mo", "note": "Its own record lists a doubt. Its barrier is out of a deeper well, in which a bond has already changed.", "r²SCAN+rVV10": -0.72, "HSE06-D3(BJ)": -0.99, "rev-vdW-DF2": -0.67, "RPBE": -0.07, "ωB97M-V": -0.79}, {"member": "W", "note": "Its own record lists a doubt. Its barrier is out of a deeper well, in which a bond has already changed.", "r²SCAN+rVV10": -0.55, "HSE06-D3(BJ)": -0.82, "rev-vdW-DF2": -0.48, "RPBE": 0.14, "ωB97M-V": -0.64}], "agreement": {"margin": 0.03, "all methods but RPBE": {"on_each_member's_sign": {"agree": 2, "disagree": 0}, "on_each_pair's_order": {"agree": 1, "disagree": 0}}, "all methods": {"on_each_member's_sign": {"agree": 1, "disagree": 1}, "on_each_pair's_order": {"agree": 1, "disagree": 0}}, "HSE06-D3(BJ) against r²SCAN+rVV10": {"on_each_member's_sign": {"agree": 2, "disagree": 0}, "on_each_pair's_order": {"agree": 1, "disagree": 0}, "mean_difference": -0.27, "mean_absolute_difference_as_percent_of_the_mean_size": 42.5, "mean_absolute_difference_in_changes_between_members_as_percent_of_their_mean_size": 0.0}, "rev-vdW-DF2 against r²SCAN+rVV10": {"on_each_member's_sign": {"agree": 2, "disagree": 0}, "on_each_pair's_order": {"agree": 1, "disagree": 0}, "mean_difference": 0.06, "mean_absolute_difference_as_percent_of_the_mean_size": 9.4, "mean_absolute_difference_in_changes_between_members_as_percent_of_their_mean_size": 11.8}, "ωB97M-V against r²SCAN+rVV10": {"on_each_member's_sign": {"agree": 2, "disagree": 0}, "on_each_pair's_order": {"agree": 1, "disagree": 0}, "mean_difference": -0.08, "mean_absolute_difference_as_percent_of_the_mean_size": 12.6, "mean_absolute_difference_in_changes_between_members_as_percent_of_their_mean_size": 11.8}, "RPBE against r²SCAN+rVV10": {"on_each_member's_sign": {"agree": 1, "disagree": 1}, "on_each_pair's_order": {"agree": 1, "disagree": 0}, "mean_difference": 0.67, "mean_absolute_difference_as_percent_of_the_mean_size": 105.5, "mean_absolute_difference_in_changes_between_members_as_percent_of_their_mean_size": 23.5}}}]}